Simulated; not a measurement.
{"formula": "K2AgF4", "space_group": "P2_1/c", "property": "lattice thermal conductivity", "of": {"temperature_K": 600}, "method": {"name": "the phonons' Boltzmann equation with three-phonon, four-phonon and isotope scattering but none by spins, and wave-like tunnelling between branches, on forces from r²SCAN", "program": "The DFT code, phono3py 4.13 and FourPhonon 1.3, with our own scripts for the force constants", "known_error": "In our tests near 300 K, some in PBEsol, crystals that were too anharmonic for this method or had imaginary modes came out at 0.3 to 4 times the measured value."}, "notes": ["The crystal is taken as perfectly ordered, and any mixing of its elements on one kind of site, as in a solid solution, would usually lower the conductivity, and greatly if their masses differ widely.", "The forces are those of the ferromagnetic state that was calculated, at 0 K. Heat that the spins carry is left out, and so is their scattering of phonons. That scattering would lower the lattice's part, above all where the spins are disordered. In our test at 300 K, MnF₂, MnO and MnTe, and NiO and Fe₂O₃ with a U, came out at 0.7 to 1.4 times their measured conductivities, but Cr₂O₃ at 3.4 times.", "An element's sites are numbered in the order in which the structure lists them.", "Wavevectors q are in the reciprocal axes of the conventional cell.", "The remaining notes are on the crystal's structure and ground state.", "r²SCAN can choose the wrong magnetic order, or give one to a crystal that really has none."], "caution": "Some of these results are doubtful; see the notes after them.", "values": {"conductivity_W_per_m_K": null}, "structure": {"cell": {"a": 3.75, "b": 10.12, "c": 6.388, "beta": 91.57}, "sites": [["K", "4e", 0.4829, 0.1822, 0.5827], ["Ag", "2a", 0, 0, 0], ["F", "4e", 0.0136, 0.6904, 0.6271], ["F", "4e", 0.4072, 0.0536, 0.2198]], "relaxed_in": "r²SCAN", "starting_structure": "a calculated one from the Materials Project"}, "ground_state": {"method": "r²SCAN", "program": "dft", "energy_above_hull_meV_per_atom": 0, "magnetic_order": "ferromagnetic", "kind_of_order_is_decided_in_this_method": false}, "notes_on_the_results": {"notes": ["The conductivity isn't settled, since in displacements as large as thermal motion's at 600 K the cubic forces are 41.0% of the harmonic ones, and we trust force constants of the lattice at rest only up to 30%. The fitted force constants give no imaginary phonon.", "Its phonons' widths are on average 16.4% of their frequencies, counting none as over 100%, where we trust this perturbation theory only up to 8%. Without four-phonon scattering, whose calculated rates are unsure once they are so high, the mean width would be 9.5%. The solution itself came to 0.78 W/(m K), as a mean over directions. That and the figures below may be far off, and count as no values. In our tests, crystals that were too anharmonic mostly came out at 0.4 to 0.9 times their measured conductivities, but CuI at 4 times. The force constants were fitted to the forces in 100 randomly displaced supercells, with Born charges found by perturbation theory with PBEsol+U, on the crystal as relaxed in that, with a U of 5 eV on Ag.", "By direction, the solution came to 0.79 W/(m K) along a, 0.77 along b and 0.76 along c, and its principal values are 0.56, 0.77 and 1.00. The lowest lies 42° from c.", "The heat capacity is 2.34 MJ/(m³ K). In displacements as large as classical thermal motion's, the cubic forces are 41% of the harmonic ones. The strongest bonds set that figure, which says little of a loosely held atom. Over all the modes, most of which carry little heat, the phonons' widths are on average 16.4% of their frequencies, and would be 9.5% without four-phonon scattering. Four-phonon collisions make 23% of the scattering of those that carry the heat.", "Half of the heat is carried by phonons below 43 cm⁻¹, and nine tenths below 145, in a spectrum that reaches 451 and whose widest gap runs from 315 to 372. Half is carried by free paths of over 3.5 nm, in modes that hold 1.1% of the heat capacity. Half is carried by phonons that are faster than 1.9 km/s, and half by those that live longer than 1.7 ps. These medians follow whichever modes still carry the heat, so more scattering can raise them.", "By frequency, in steps of 25 cm⁻¹ from zero, the shares of the heat are 27, 32, 19, 6, 4, 3, 2, 1, 1 and 1%, with 4% above 250. By branch, counted from the lowest at each wavevector, the first 6 carry 23, 24, 19, 6, 4 and 2%, and the other 36 together 21%.", "These are the 8 modes with the largest shares of the heat on this mesh of 585 wavevectors, each with its number of equivalent wavevectors, its frequency, speed and lifetime, and their joint share: branch 1 at q = (1/13, 0, 0), ×2, 13 cm⁻¹, 2.1 km/s, 24 ps, 2.7%; branch 3 at q = (0, 0, 1/9), ×2, 24 cm⁻¹, 4.2 km/s, 6.6 ps, 2.4%; branch 3 at q = (1/13, 0, 0), ×2, 25 cm⁻¹, 3.8 km/s, 4.9 ps, 1.9%; branch 1 at q = (0, 1/5, 0), ×2, 12 cm⁻¹, 1.8 km/s, 20 ps, 1.7%; branch 3 at q = (0, 1/5, 1/9), ×4, 34 cm⁻¹, 3.9 km/s, 2.8 ps, 1.7%; branch 3 at q = (1/13, 1/5, 0), ×4, 34 cm⁻¹, 3.7 km/s, 2.9 ps, 1.7%; branch 3 at q = (0, 1/5, 0), ×2, 24 cm⁻¹, 3.6 km/s, 4.9 ps, 1.6%; branch 2 at q = (0, 1/5, 1/9), ×4, 19 cm⁻¹, 2.1 km/s, 8.3 ps, 1.6%. The modes nearest Γ also stand for the longer waves that the mesh misses, so their shares, and those of the lowest frequencies, depend on the mesh. The four-phonon rates are sampled at random, so the lifetime and share of a mode that is scattered mostly that way can be far off.", "It would be 20% higher without four-phonon scattering, the same with one isotope of each element, and the same by relaxation times. Tunnelling between modes gives 44% of it, or 0.34 W/(m K), which is left out of the shares of the heat above. Our own correction for the longest sound waves, which phono3py's mesh samples poorly, gives 7% of the conductivity. In grains of 100 nm, whose walls scatter every phonon, it is 0.74 W/(m K), or 95% as much. That includes 0.34 W/(m K) of tunnelling, which was calculated again with the walls' scattering added to the modes' widths. Of the heat in those grains, tunnelling aside, half is carried below 46 cm⁻¹ and nine tenths below 154, and the lowest three branches carry 63%. With tunnelling, the conductivity within such a grain is 0.74 W/(m K) along a, 0.73 along b and 0.72 along c. Tunnelling isn't calculated again for the mean values without four-phonon scattering and with one isotope of each element, but is held at 0.34 W/(m K).", "By the fitted force constants, the lowest optical mode at Γ is 53 cm⁻¹, moving the atoms mostly along a, with 68% of its kinetic energy on K and 32% on F (30% on F1); and the lowest mode of the waves that double the cell, at q = (0, 1/2, 0), is 29 cm⁻¹, with 37% of its kinetic energy on Ag, 34% on K and 29% on F (17% on F1 and 12% on F2). Under 40 cm⁻¹ the fit can be off by tens of cm⁻¹, and can hide a weak instability. A mode can be low because its atoms are heavy, so these shares needn't show which atom is held most loosely.", "At 600 K its phonons are strongly damped. Heat then also shifts their frequencies, which is left out, and can change the value by a third or more.", "A separate calculation of its harmonic spectrum, by frozen waves, found no imaginary mode at its own wavevectors.", "The remaining notes are on the crystal's structure and ground state.", "The magnetic order is undecided, since the lowest states are too close to rank with confidence.", "The gap depends on the order: in r²SCAN and on the same k-points, another state, with opposed spins and no net moment, has a gap that is 0.06 eV wider.", "Without a U, the gap in r²SCAN of a compound with moments on an open d shell can be several times too narrow."]}, "run_times": {"this_property": ["Drawing of randomly displaced supercells: 2 s on 4 vCPUs (AMD EPYC).", "r²SCAN single point, 104 runs (spin-polarised): from 13 s (42 atoms, 12 k-points) to 93 s (70 atoms, 24 k-points) on 16 vCPUs, summing to 49 min.", "PBEsol+U single point, 4 runs (14 atoms, spin-polarised): from 9 s (20 k-points, light settings) to 15 s (40 k-points) on 4 vCPUs (AMD EPYC), summing to 47 s.", "PBEsol+U single point (14 atoms, 160 k-points, spin-polarised): 15 s on 16 vCPUs (AMD EPYC).", "PBEsol+U search for the lowest filling of the orbitals, 2 runs (14 atoms, 12 k-points, spin-polarised, light settings): 6 to 30 s each on 4 vCPUs (AMD EPYC).", "PBEsol+U relaxation (14 atoms, 40 k-points, spin-polarised, 4 steps): 6 s on 16 vCPUs (AMD EPYC).", "PBEsol+U single point with band energies, 3 runs (14 atoms, 160 k-points, spin-polarised): from 13 s (bands at 20 k-points) to 19 s (bands at 109 k-points) on 16 vCPUs (AMD EPYC), summing to 50 s.", "PBEsol+U DFPT permittivity and Born charges with their ground state (14 atoms, 60 k-points, further k-points of its own for the field's response, spin-polarised): 35 s on 16 vCPUs (AMD EPYC).", "phono3py and FourPhonon, phonon Boltzmann transport with three-phonon scattering and randomly sampled four-phonon processes, after a fit of force constants to given forces (14 atoms, 585 three-phonon q-points): 9.3 min on 16 vCPUs (AMD EPYC).", "Together these used 16 vCPU-hours."]}}